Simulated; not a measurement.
{"formula": "AgGe2Te4", "space_group": "P-42m", "property": "plasma frequency and Fermi velocity", "method": {"name": "r²SCAN+rVV10", "program": "The DFT code and BoltzTraP2 26.3.1", "known_error": "In our tests on 28 metals, its plasma frequencies missed the measured ones by 13% in the median and were mostly too high, most of all in the magnets Fe and FeSn, at 1.7 and 2.6 times the measured."}, "notes": ["BoltzTraP2 interpolated the bands from 100 irreducible k-points. The sums over the Fermi surface are at 300 K, without spin–orbit coupling. The plasma frequency is Drude's, unscreened. All electrons are taken to have one mean free path λ, which isn't calculated. Correlations that make electrons heavier are left out."], "structure": {"cell": {"a": 6.028, "c": 6.074}, "sites": [["Ag", "1a", 0, 0, 0], ["Ge", "2f", 0.5, 0, 0.5], ["Te", "4n", 0.2732, 0.2732, 0.2323]], "relaxed_in": "r²SCAN+rVV10", "starting_structure": "a calculated one from the Alexandria database"}, "values": {"plasma_frequency_eV": 2.95, "rms_fermi_velocity_1e5_m_per_s": 5.06, "resistivity_times_mean_free_path_1e-16_ohm_m2": 28.8, "lowest_plasma_frequency_eV": 2.74, "highest_plasma_frequency_eV": 3.05, "resistivity_times_mean_free_path_along_best_axis_1e-16_ohm_m2": 27.5, "resistivity_times_mean_free_path_along_worst_axis_1e-16_ohm_m2": 31.6}, "ground_state": {"method": "r²SCAN+rVV10", "program": "dft", "energy_above_hull_meV_per_atom": 81, "magnetic_order": "none"}, "notes_on_the_results": {"notes": ["The plasma frequency is 3.05 eV in the ab plane and 2.74 along c, with a root mean square of 2.95. On their own k-mesh, these sums have 0.41 states per eV and atom at the Fermi level.", "The resistivity times λ is 27.5 × 10⁻¹⁶ Ω m² in the ab plane and 31.6 along c, with a harmonic mean of 28.8."]}, "run_times": {"this_property": ["r²SCAN+rVV10 single point with band energies (7 atoms, 200 k-points, bands at 45 k-points): 23 s on 4 vCPUs (AMD EPYC).", "r²SCAN+rVV10 single point with band energies, 2 runs (7 atoms, 200 k-points): 17 s (bands at 320 k-points) and 20 s (bands at 100 k-points) on 16 vCPUs.", "BoltzTraP2, band interpolation and Boltzmann transport, 2 runs (7 atoms, 2 bands): 3 s (45 irreducible k-points) and 4 s (100 irreducible k-points) on 4 vCPUs (Intel Xeon).", "Together these used 12 vCPU-minutes."]}}